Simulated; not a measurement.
{"formula": "NaLaW2O8", "space_group": "I-4", "property": "band gap", "method": {"name": "HSE06, without phonons or spin–orbit coupling, but for the values that name the coupling", "program": "dft"}, "notes": ["The change that spin–orbit coupling makes to the gap is from HSE06 made self-consistent with it.", "Coordinates of k are in the reciprocal axes of the conventional cell."], "structure": {"cell": {"a": 5.362, "c": 11.568}, "sites": [["Na", "2a", 0, 0, 0], ["La", "2c", 0, 0.5, 0.25], ["W", "2b", 0, 0, 0.5], ["W", "2d", 0, 0.5, 0.75], ["O", "8g", 0.1449, 0.2344, 0.4132], ["O", "8g", 0.1498, 0.7375, 0.8333]], "relaxed_in": "r²SCAN", "starting_structure": "a calculated one from the Materials Project"}, "values": {"band_gap_eV": 5.71, "gap_type": "indirect", "valence_top_at": "Γ", "conduction_bottom_at": "zone-boundary point k = (0, 0, 1)", "least_direct_gap_eV": 5.77, "least_direct_gap_at": "zone-boundary point k = (0, 0, 1)", "band_gap_with_spin_orbit_eV": 5.66, "least_direct_gap_with_spin_orbit_eV": 5.75}, "measured": ["Measured on NaLa(WO4)2 (I41/a): optical gap 4.07 eV (powder, UV absorption spectroscopy)."], "ground_state": {"method": "r²SCAN", "program": "dft", "energy_above_hull_meV_per_atom": 0, "band_gap_eV": 4.63, "band_gap_with_spin_orbit_eV": 4.58, "magnetic_order": "none"}, "notes_on_the_results": {"on_the_method": {"known_error": "In our tests on 35 oxides of early transition metals to which it gave over 4 eV, HSE06's gap was always wider than the measured one, mostly an edge of absorption, by 1.0 eV on average."}}, "run_times": {"this_property": ["HSE06 single point with band energies (12 atoms, 32 k-points, bands at 4 k-points): 20 s on 16 vCPUs (Intel Xeon).", "HSE06 single point with band energies (12 atoms, 3×3×3 k-mesh, bands at 1 k-point): 10 s on 16 vCPUs (AMD EPYC).", "HSE06+SOC single point with band energies (12 atoms, 3×3×3 k-mesh, bands at 1 k-point): 74 s on 16 vCPUs (Intel Xeon).", "Together these used 28 vCPU-minutes."]}}